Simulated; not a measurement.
{"formula": "C15H10N2OS", "space_group": "P-1", "property": "refractive index and optical absorption", "method": {"name": "r²SCAN+rVV10 by independent particles, moved to HSE06's gap, without excitons, local fields, phonons or spin–orbit coupling", "program": "dft", "known_error": "In our tests on three crystals of molecules or rare-gas atoms the refractive index was 6 to 9% too high, partly because their relaxed cells are denser than the measured ones."}, "notes": ["Local fields, which are strong in a molecule or a molecular ion, would lower the index most along its bonds, and can halve the birefringence, though they hardly changed a carbonate's.", "The onsets rest on HSE06's gap, which is too narrow in such crystals, and leave out excitons, which lower a real edge and so take back much of that error, or reverse it. In our two tests, that gap lay 0.3 and 0.4 eV above the measured edge of absorption.", "Coordinates of k are in the reciprocal axes of the conventional cell.", "The remaining notes are on the crystal's structure and ground state.", "In a crystal of molecules, the gap in r²SCAN+rVV10 was typically 35 to 45% narrower than by G₀W₀ in our tests."], "values": {"refractive_index_at_long_wavelengths": 1.89, "electronic_permittivity": 3.58, "refractive_index_at_589_nm": 2.0, "refractive_index_at_589_nm_by_polarisation": {"at 48° from b": 1.69, "at 34° from a": 1.94, "at 48° from c": 2.3}, "birefringence_at_long_wavelengths": 0.481, "birefringence_at_589_nm": 0.611, "abbe_number": 8.9, "onset_of_direct_absorption_at_1_per_μm_eV": 3.04, "onset_above_band_gap_eV": 0.12, "onset_of_direct_absorption_at_10_per_μm_eV": 3.07, "direct_absorption_at_589_nm_per_μm": 0, "efficiency_of_an_ideal_solar_cell_0.5_μm_thick_by_direct_absorption_percent": 4.0}, "structure": {"cell": {"a": 7.4, "b": 8.389, "c": 11.307, "alpha": 99.73, "beta": 94.16, "gamma": 116}, "sites": [["C", "2i", 0.0223, 0.0698, 0.3328], ["C", "2i", 0.0437, 0.2788, 0.5167], ["C", "2i", 0.1345, 0.1926, 0.4452], ["C", "2i", 0.1526, 0.3991, 0.6278], ["C", "2i", 0.1676, 0.5846, 0.8607], ["C", "2i", 0.1842, 0.4612, 0.9243], ["C", "2i", 0.2359, 0.7664, 0.9165], ["C", "2i", 0.2315, 0.2309, 0.0609], ["C", "2i", 0.2703, 0.5234, 0.0469], ["C", "2i", 0.3198, 0.8244, 0.0398], ["C", "2i", 0.3356, 0.2242, 0.4842], ["C", "2i", 0.3384, 0.7056, 0.1049], ["C", "2i", 0.3519, 0.431, 0.6662], ["C", "2i", 0.4302, 0.1381, 0.4118], ["C", "2i", 0.4415, 0.3444, 0.5957], ["H", "2i", 0.1118, 0.7504, 0.5147], ["H", "2i", 0.0699, 0.1585, 0.0215], ["H", "2i", 0.1267, 0.3199, 0.8788], ["H", "2i", 0.2236, 0.8599, 0.8649], ["H", "2i", 0.2602, 0.1695, 0.1328], ["H", "2i", 0.3227, 0.2254, -0.0099], ["H", "2i", 0.375, 0.9653, 0.0857], ["H", "2i", 0.4055, 0.7527, 0.2002], ["H", "2i", 0.4371, 0.5219, 0.7524], ["H", "2i", 0.4039, 0.6294, 0.3733], ["O", "2i", 0.2875, 0.4147, 0.1185], ["N", "2i", 0.0673, 0.0306, 0.7587], ["N", "2i", 0.4887, 0.9295, 0.6464], ["S", "2i", 0.0299, 0.5059, 0.7105]], "relaxed_in": "r²SCAN+rVV10", "starting_structure": "a measured one from the Crystallography Open Database"}, "ground_state": {"method": "r²SCAN+rVV10", "program": "dft", "energy_above_hull_meV_per_atom": 295, "magnetic_order": "none"}, "notes_on_the_results": {"notes": ["Every transition is moved up by 0.69 eV, which makes the least direct gap 3.04 eV, as in HSE06. The band gap in HSE06 is 2.92 eV, and without phonons nothing is absorbed between the two.", "The transition across r²SCAN+rVV10's least direct gap, at a point near k = (0.28, 0.03, −0.38), is weak: its Kane energy 2|p|²/m is 0.45 eV, as a mean over polarisations. The first transition at that point whose mean Kane energy is 1 eV or more lies 1.71 eV higher. But absorption is strong just above that gap, so the transition across the least direct gap doesn't describe the edge.", "Some polarisation reaches 1 per μm at 3.04 eV, and each has done so by 3.84 eV. But they don't all reach it at once until 4.03 eV.", "Up to 10 eV, the mean ε₂, smoothed by 0.1 eV, has 6 peaks, of which the lowest in energy and the most prominent are 2.2 at 3.3 eV, 4.0 at 4.8 eV, 4.4 at 5.7 eV and 2.6 at 8.7 eV.", "Sunlight (AM1.5G) offers 2.3 mA/cm² above the band gap of 2.92 eV, of which a film 500 nm thick on a mirror, with no reflection at its front, absorbs 1.6 by direct transitions. With only the radiative loss of a perfect absorber with that gap, a film's efficiency would be 4.0%.", "The remaining notes are on the crystal's structure and ground state.", "Its volume ends 8% smaller than in the measured structure from which it began. The calculation leaves out thermal and zero-point expansion."]}, "run_times": {"this_property": ["HSE06 single point with band energies (58 atoms, 18 k-points, bands at 7 k-points): 43 s on 32 vCPUs (Intel Xeon).", "r²SCAN+rVV10 single point with independent-particle optics (58 atoms, 40 k-points, 237 bands, k·p interpolation between the k-points): 1.8 min on 16 vCPUs (Intel Xeon).", "r²SCAN+rVV10 single point with independent-particle optics (58 atoms, 40 k-points, 1 k-point for the optics, 76 empty bands): 51 s on 16 vCPUs (Intel Xeon).", "Together these used 65 vCPU-minutes."]}}